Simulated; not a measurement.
{"formula": "In3SiF7", "space_group": "Cm", "property": "dielectric response", "method": {"name": "r²SCAN perturbation theory for the field, and r²SCAN+rVV10 finite displacements for the vibrations, at 0 K", "program": "dft", "known_error": "In our tests against measurements, in r²SCAN, electronic permittivities of main-group and closed-shell compounds were typically 4% too high (65 crystals)."}, "notes": ["The indices and the reflectance, at normal incidence, hold well below the gap and above the vibrations, and the polarisability is by Clausius and Mossotti's relation. A single permittivity is a mean over directions, and the single index and the reflectance follow from the mean electronic permittivity. The principal indices are listed lowest first, and the birefringence is their spread.", "Tensors have x along a and y in the plane of a and b, and a Born tensor is that of the atom at its site's listed position, with a row for each direction of the field. An element's sites are numbered in the structure's order.", "The listed frequencies are harmonic, at Γ and transverse, with each degenerate set given once, and a negative one is imaginary. Stability away from Γ wasn't calculated.", "The remaining notes are on the crystal's structure and ground state.", "The gap of a halide in r²SCAN+rVV10 is typically 25 to 35% too narrow, by our tests."], "values": {"static_permittivity": null, "electronic_permittivity": 3.86, "ionic_permittivity": null, "refractive_index": 1.96, "principal_refractive_indices": [1.87, 1.989, 2.03], "birefringence": 0.16, "reflectance_below_the_gap": 0.106, "electronic_polarisability_Å3_per_formula_unit": 21.3, "static_permittivity_tensor": null, "electronic_permittivity_tensor": [[3.84, 0, -0.31], [0, 3.96, 0], [-0.31, 0, 3.78]], "born_charges_e": [{"site": "In1", "mean": 1.96, "tensor": [[2.09, 0, -0.11], [0, 1.59, 0], [-0.21, 0, 2.2]]}, {"site": "In2", "mean": 1.93, "tensor": [[1.65, -0.1, -0.16], [-0.13, 1.86, 0.06], [-0.16, 0.22, 2.27]]}, {"site": "Si", "mean": 4.26, "tensor": [[3.84, 0, -0.38], [0, 4.44, 0], [-0.07, 0, 4.5]]}, {"site": "F1", "mean": -1.73, "tensor": [[-0.87, 0, 0.97], [0, -1.75, 0], [0.9, 0, -2.57]]}, {"site": "F2", "mean": -1.45, "tensor": [[-1.31, 0, 0.13], [0, -1.29, 0], [-0.09, 0, -1.75]]}, {"site": "F3", "mean": -1.33, "tensor": [[-2.0, 0, 0.41], [0, -0.86, 0], [0.53, 0, -1.13]]}, {"site": "F4", "mean": -1.43, "tensor": [[-1.4, 0.14, -0.08], [0.09, -1.25, 0.55], [-0.16, 0.48, -1.64]]}, {"site": "F5", "mean": -1.35, "tensor": [[-1.12, 0.01, -0.27], [-0.04, -1.68, 0.41], [-0.21, 0.49, -1.25]]}], "infrared_active_frequencies_cm-1": [-56, 41, 46, 54, 61, 67, 71, 75, 83, 89, 92, 123, 150, 200, 227, 245, 258, 258, 378, 382, 386, 439, 447, 460, 463, 465, 636, 701, 705, 708], "permittivity_that_each_adds": null, "other_optical_frequencies_cm-1": [], "highest_polar_longitudinal_frequency_cm-1": 763}, "structure": {"cell": {"a": 7.763, "b": 7.684, "c": 6.874, "beta": 116.73}, "sites": [["In", "2a", 0, 0, 0], ["In", "4b", 0.0281, 0.2422, 0.5516], ["Si", "2a", 0.5291, 0, 0.1073], ["F", "2a", 0.0543, 0, 0.3566], ["F", "2a", 0.3946, 0, 0.2496], ["F", "2a", 0.6687, 0, 0.9796], ["F", "4b", 0.1719, 0.3427, 0.2835], ["F", "4b", 0.3864, 0.1563, 0.9444]], "relaxed_in": "r²SCAN+rVV10", "starting_structure": "a calculated one from the Alexandria database"}, "ground_state": {"method": "r²SCAN+rVV10", "program": "dft", "energy_above_hull_meV_per_atom": 32, "magnetic_order": "none"}, "notes_on_the_results": {"notes": ["Light that passes straight through the layers has indices of 1.954 and 1.989, which differ by 0.036.", "The static permittivity is too unsure to count as a result. A vibration at Γ is imaginary, at 56i cm⁻¹, so in r²SCAN+rVV10 the crystal would distort, unless zero-point motion or heat holds it. The ions' response holds only at a minimum. Moving the atoms along the vibration at 56i cm⁻¹ would lower the space group to P1. From the electrons and the real vibrations alone, the static permittivity would be 19.7 along b, and from 17.3 to 19.1 in the plane of a and c, with a mean of 18.7.", "The lowest optical vibration's kinetic energy is 90% F and 10% In, and the highest one's 51% Si and 49% F.", "By site, the lowest vibration's kinetic energy is 42% F5 and 34% F4."]}, "run_times": {"this_property": ["r²SCAN+rVV10 finite-difference Γ-point phonons with their ground state (11 atoms, 100 k-points): 99 s on 16 vCPUs (AMD EPYC).", "r²SCAN DFPT permittivity and Born charges with their ground state (11 atoms, 100 k-points, further k-points of its own for the field's response): 39 s on 16 vCPUs (AMD EPYC).", "Together these used 37 vCPU-minutes."]}}